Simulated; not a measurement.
{"formula": "LaMg8Ag4", "space_group": "I4/mmm", "property": "Bader charges", "method": {"name": "r²SCAN, with Bader's analysis of an all-electron density by linearised augmented plane waves (LAPW), on the structure that was relaxed by PAW", "program": "The DFT code, after a first analysis in the DFT code", "known_error": "LAPW is used since a first analysis by PAW showed a very flat density between the atoms. There a small change of the density can create, remove or multiply the electrons outside the atoms, and the DFT code warns that even a small error or strain can change an atom's charge by over 1 e. We give no figure for LAPW's own error, and these values are for one functional, one volume and one k-mesh, and for its default basis. A larger basis can still change or remove a faint maximum."}, "notes": ["Sites are numbered by element in the order of the structure's list, and are given only where an element's atoms differ by 0.05 e or more.", "A Bader charge is not an oxidation state: in a salt it's usually smaller, and in an alloy it also counts how the atoms share the space.", "Our own script averages the atoms' charges, and gives any maximum of the density on a bond between two like atoms of a non-metal or metalloid to those atoms.", "Electrons between the atoms, as in an electride, count as an atom's unless the density has a maximum there."], "structure": {"cell": {"a": 9.9, "c": 5.616}, "sites": [["La", "2a", 0, 0, 0], ["Mg", "8i", 0.3459, 0, 0], ["Mg", "8j", 0.2828, 0.5, 0], ["Ag", "8f", 0.25, 0.25, 0.25]], "relaxed_in": "r²SCAN", "starting_structure": "a calculated one from the Alexandria database"}, "values": {"mean_charges_e": {"La": 1.12, "Mg": 1.15, "Ag": -2.5}, "charges_of_unlike_sites_e": {"Mg1": 1.1, "Mg2": 1.2}, "mean_basin_volumes_Å3": {"La": 27.7, "Mg": 10.7, "Ag": 39.6}, "electrons_outside_the_atoms_per_formula_unit": 0.3}, "ground_state": {"method": "r²SCAN", "program": "dft", "energy_above_hull_meV_per_atom": 2, "magnetic_order": "none"}, "notes_on_the_results": {"notes": ["The density has maxima away from the nuclei, whose 0.30 electrons per formula unit belong to no atom.", "Those maxima are faint: on the way to a nearby nucleus the density falls by at most 0.042%. The charges of a formula unit's atoms add up to the electrons outside the atoms, and so depend on them too.", "A run by PAW on the same build, with a cutoff of 700 eV, has 0.28 electrons per formula unit outside the atoms, and the same charges within 0.02 e."]}, "run_times": {"this_property": ["r²SCAN single point with Bader charges (13 atoms, 320 k-points): 36 s on 4 vCPUs (AMD EPYC).", "r²SCAN all-electron LAPW single point with Bader charges (13 atoms, 320 k-points): 3.5 min on 4 vCPUs (Intel Xeon).", "r²SCAN single point with Bader charges (13 atoms, 320 k-points, 700 eV cutoff): 75 s on 4 vCPUs (Intel Xeon).", "Together these used 21 vCPU-minutes."]}}